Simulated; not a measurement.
{"series": "The residual resistivity of LaSi2 (ThSi2 type) as it loses its order", "what_changes": "the long-range chemical order, and lastly the lattice", "about": "These values are gathered from the members' own records, and the series may have further members that aren't given here. A pair of members is compared in the methods that have both. The methods disagree on it if two put it in opposite orders, each by more than any stated margin, and it's otherwise too close to tell if one is within that margin. Signs are counted likewise. A percentage is null where the mean size is within the margin. Agreement between methods doesn't show that they're right.", "quantities": [{"quantity": "the residual resistivity, in µΩ·cm", "methods_and_checks": [{"for": ["an order of 0.74"], "about": "The Kubo–Greenwood formula on plane-wave DFT in VASP, with our own extrapolation from an added scattering rate η to none, in three random supercells of about 200 sites, with their atoms at rest after relaxations by a learned potential and then PBEsol. The cells' scatter leaves a value unsure by several per cent or more, in all the methods alike, so close members' order is unsure. We didn't calculate whether a crystal would hold so much disorder. We compared about 680 of our results with about 3 defects for each 100 sites, in PBEsol, with the dilute limit by another method and program, which they needn't match exactly. In hosts with ample carriers, about 530 defects with no spin gave a median of 0.99 times that limit, with four fifths between 0.78 and 1.22 times, and all between 0.3 and 2.5. Another 70 weak scatterers, whose limit is under 5 µΩ·cm, gave 0.8 to 2.3 times, and 34 that were run with spin 0.2 to 1.9. In semimetals and other hosts with few carriers, 46 gave 0.1 to 3.3 times. That leaves out the cases that we call unresolved and ten whose guests lay in another place, and no larger amount was compared. The functionals share these errors, so their spread is no bound on them. This method narrowly passed its lab check on crystals. r²SCAN (or PBEsol, for three with moments) was off by a factor of 1.32 on average, where our limit for passing is 1.35, against the measured residual resistivities of 21 crystals with 2 to 26% of vacancies or solutes. It gave 0.6 to 1.3 times the measured value, but 3.5 times for one nitride whose perfect crystal is unstable. It put in the right order all ten pairs that differ only in amount, and whose measured values differ by over 20%. None had interstitials or exchanged atoms, and none was of NiAl, TiN, Ru, Mo, Rh or Ir."}, {"for": ["amorphous"], "about": "The Kubo–Greenwood formula on plane-wave DFT in VASP, with our own extrapolation from an added scattering rate η to none, in three glasses of about 140 atoms that a learned potential quenched, with their atoms at rest after relaxations by a learned potential and then PBEsol. The cells' scatter leaves a value unsure by several per cent or more, in all the methods alike, so close members' order is unsure. We haven't tested the size of the glass's cell, or the speed of its quench. This method missed its lab check on glasses. r²SCAN (or PBEsol, for one with moments) was off by a factor of 1.5 on average, where our limit for passing is 1.35, against the measured resistivities of 14 amorphous alloys of transition metals with Si, Al or N. It was too low for 12 of them, and sevenfold too low for the richest in Si. It also put two of Ti with Si in the wrong order, among three pairs that differ only in composition. All were of two elements, only one had N, and none had Cu, Ru, Rh, Ir, B, C, O or two transition metals."}], "members": [{"member": "an order of 0.74", "note": "It rests on only 2 of the three cells. In the relaxation up to 26% of a cell's atoms on sites moved by over 0.6 Å, so the lattice has partly rebuilt itself, and the name says only how it began. A cell changed its shape by 5%, which a film's surroundings might not allow. A relaxation stopped early, with forces of up to 0.11 eV/Å and pressures of up to 0.1 GPa.", "r²SCAN": 134.0, "PBEsol": 125.0, "LDA": 125.0}, {"member": "amorphous", "note": "In our lab check, glasses with 65% of Si or more came out too low, by up to sevenfold.", "r²SCAN": 264.0, "PBEsol": 227.0, "LDA": 228.0}], "agreement": {"margin": 2.0, "all methods": {"on_each_member's_sign": {"agree": 2, "disagree": 0}, "on_each_pair's_order": {"agree": 1, "disagree": 0}}, "PBEsol against r²SCAN": {"on_each_member's_sign": {"agree": 2, "disagree": 0}, "on_each_pair's_order": {"agree": 1, "disagree": 0}, "mean_difference": -23.0, "mean_absolute_difference_as_percent_of_the_mean_size": 11.6, "mean_absolute_difference_in_changes_between_members_as_percent_of_their_mean_size": 21.5}, "LDA against r²SCAN": {"on_each_member's_sign": {"agree": 2, "disagree": 0}, "on_each_pair's_order": {"agree": 1, "disagree": 0}, "mean_difference": -22.5, "mean_absolute_difference_as_percent_of_the_mean_size": 11.3, "mean_absolute_difference_in_changes_between_members_as_percent_of_their_mean_size": 20.8}}}]}